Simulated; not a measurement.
{"formula": "ScNiSi3", "space_group": "Cmmm", "property": "electron–phonon coupling and superconductivity", "method": {"name": "Harmonic phonons and their coupling to the electrons by linear response in r²SCAN, without spin–orbit coupling, and then the isotropic Eliashberg equations, with an assumed μ* of 0.13, the conventional value (arXiv:cond-mat/9604124), which we take at the phonons' root mean square energy", "program": "dft", "known_error": "In our tests on 39 superconductors it gave 0.3 to 5.5 times the measured transition temperature, and typically 1.3 times, on 20 its λ was typically 1.5 times the value inferred from experiment, and a few metals that hardly superconduct, or don't, got transitions of up to 12 K."}, "notes": ["The mesh of phonons stands for a supercell 11 Å wide. The electrons' smearing of 0.4 eV, with which the phonons were calculated, can hide a weak charge-density wave. For the sums over the Fermi surface, the phonons and their coupling were interpolated onto a much denser mesh.", "Our own script gets the gap at 0 K, which is Δ and not 2Δ, from the isotropic transition by Mitrović's fit, the coherence length from that gap, and the penetration depth from λ and the plasma energy, as means over directions for a crystal without defects."], "structure": {"cell": {"a": 3.835, "b": 20.594, "c": 3.82}, "sites": [["Sc", "4i", 0, 0.1695, 0], ["Ni", "4j", 0, 0.3877, 0.5], ["Si", "4i", 0, 0.4429, 0], ["Si", "4j", 0, 0.0573, 0.5], ["Si", "4j", 0, 0.2818, 0.5]], "relaxed_in": "r²SCAN", "starting_structure": "a calculated one from the Materials Project"}, "values": {"electron_phonon_coupling_lambda": 0.44, "lambda_by_the_element_that_moves": {"Sc": 0.11, "Ni": 0.09, "Si": 0.23}, "three_lowest_branches_share_of_lambda_percent": 12, "most_strongly_coupled_share_of_the_zone_that_gives_half_of_lambda_percent": 32, "superconducting_temperature_K": 0.78, "superconducting_temperature_at_other_mu_star_K": {"0.10": 1.6, "0.16": 0.31}, "superconducting_temperature_anisotropic_K": 1.3, "superconducting_temperature_by_mcmillans_formula_K": 0.86, "superconducting_temperature_by_allen_and_dynes_formula_K": 0.87, "superconducting_gap_meV": 0.12, "gap_spread_percent": 140, "london_penetration_depth_nm": 56, "coherence_length_nm": 810, "sommerfeld_coefficient_with_phonon_enhancement_mJ_per_K2_per_mol_of_formula_units": 4.1, "states_of_both_spins_at_fermi_level_per_eV_per_atom": 0.24, "plasma_energy_eV": 4.2, "root_mean_square_fermi_speed_1e6_m_per_s": 0.65, "coupling_weighted_logarithmic_mean_phonon_energy_meV": 22, "coupling_weighted_root_mean_square_phonon_energy_meV": 26, "lambda_times_mean_square_phonon_energy_meV2": 280, "phonon_energy_below_which_half_of_lambda_lies_meV": 21, "highest_phonon_energy_meV": 62}, "ground_state": {"method": "r²SCAN", "program": "dft", "energy_above_hull_meV_per_atom": 0, "magnetic_order": "none"}, "notes_on_the_results": {"notes": ["The anisotropic transition temperature is from equations that let the gap vary over the Fermi surface, and follow the density of states away from the Fermi level. At a quarter of that temperature, the middle 90% of the states at the Fermi level have gaps of 0.06 to 0.27 meV, a spread of 143% of their mean.", "With an eighth of the points on the mesh for the Fermi surface, λ comes out 9% higher, and the transition 0.5 K higher. That is usually mostly the coarser mesh's own error, and no error bar. The full mesh's density of states is within 3% of the converged one. There were 2 runs, in which the phonons' mesh, the k-points and the Fermi surface's mesh stood for supercells of the following widths. At 11, 34 and 92 Å, the Fermi surface wasn't well resolved, and λ was 0.45. The run at 11, 34 and 137 Å gave this result. The phonons' own mesh wasn't refined. The phonons were calculated directly at none of the wavevectors that would double the primitive cell, so an instability there could be missed."]}, "run_times": {"this_property": ["r²SCAN single point, 2 runs (10 atoms): 9 s (60 k-points) and 25 s (640 k-points) on 4 vCPUs (AMD EPYC).", "r²SCAN relaxation (10 atoms, 240 k-points, 4 steps): 12 s on 16 vCPUs (AMD EPYC).", "r²SCAN DFPT electron–phonon coupling with its ground state, Boltzmann resistivity and Eliashberg equations, 2 runs (10 atoms, 243 k-points, 9-point q-mesh): 54 min (15,552-point fine k- and q-mesh) and 1.7 h (4,608-point fine k- and q-mesh) on 60 vCPUs.", "Together these used 158 vCPU-hours."]}}